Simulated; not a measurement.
{"formula": "La4Sb2N2S", "space_group": "C2/m", "property": "orbital make-up of the electronic states", "method": {"name": "r²SCAN+rVV10, with Löwdin's projections of the states", "program": "our DFT code", "known_error": "In our tests on 61 crystals, our DFT code and VASP agreed within 0.05 eV on a centre and 1 point on a share nine times in ten, but another choice of orbitals often changes a share by 10 to 60% of itself, and typically moves a centre by 0.1 eV, or by 0.3 for an early metal's d and 0.7 for a metal's p."}, "notes": ["Our DFT code projects the states on free atoms' orbitals, made orthogonal by Löwdin's method, and our own script averages over energy, so counts and shares are approximate.", "A shell's centre is the mean energy of the middle 80% of its filled states, over all its element's atoms, and its marks are the means around their 10% and 90% points. Its count includes its share of the bonds, so a formally empty shell has one too.", "What a shell has below the lowest energy that is counted, as in the 2s bands of N, O and F, is left out, so its count can be short.", "Energies are from the Fermi level, and states are counted down to −12 eV, or −17 for Sb 5s. A shell may have gaps between its marks, so its centre is a mean and needn't be a level. Weight in a distant band can pull a mark far out, and the centre too.", "Densities of states are of both spins, and are converged to about 5%, except beside narrow peaks and in dips. Those at the Fermi level are averaged over about 0.1 eV, so beside a steep edge they take in its tail.", "The rest of the states lies in shells that aren't named, such as most elements' outer s, or in no orbital, as between the atoms. Most metals' empty p shells aren't projected on, so their neighbours' counts and shares take in part of that weight.", "The d shell of La is wide enough to take in part of the neighbours' states, so its weight in the filled states and at the Fermi level can be too high.", "The f shell of La is empty in the free atom, so its count is mixed in from other states, and its weight in the filled states and at the Fermi level depends much on the projection.", "These states are calculated without spin–orbit coupling, which would split Sb 5p."], "caution": "The crystal's structure or ground state is in some doubt; see the notes after the results.", "structure": {"cell": {"a": 14.98, "b": 4.398, "c": 8.056, "beta": 112.95}, "sites": [["La", "4i", 0.2175, 0, 0.1474], ["La", "4i", 0.4792, 0, 0.2213], ["Sb", "4i", 0.1047, 0, 0.5513], ["N", "4i", 0.3268, 0, 0.005], ["S", "2a", 0, 0, 0]], "relaxed_in": "r²SCAN+rVV10", "starting_structure": "a calculated one from the Alexandria database"}, "values": {"filled_shells": {"La 5d": {"electrons_per_atom": 1.7, "centre_eV": -2.86, "lower_mark_eV": -6.8, "upper_mark_eV": -1.4}, "La 4f": {"electrons_per_atom": 0.2, "centre_eV": -2.07, "lower_mark_eV": -4.2, "upper_mark_eV": -0.8}, "Sb 5s": {"electrons_per_atom": 1.6, "centre_eV": -8.99, "lower_mark_eV": -10.1, "upper_mark_eV": -7.1}, "Sb 5p": {"electrons_per_atom": 3.6, "centre_eV": -2.14, "lower_mark_eV": -3.7, "upper_mark_eV": -0.8}, "N 2p": {"electrons_per_atom": 3.8, "centre_eV": -2.37, "lower_mark_eV": -3.1, "upper_mark_eV": -1.5}, "S 3p": {"electrons_per_atom": 4.5, "centre_eV": -3.94, "lower_mark_eV": -4.4, "upper_mark_eV": -2.3}}, "states_at_the_fermi_level_per_eV_per_atom": 0.11, "mean_states_per_eV_per_atom_in_ranges_from_the_fermi_level": {"−1.5 to 0 eV": 0.27, "−0.3 to 0 eV": 0.096, "0 to 0.3 eV": 0.15, "0 to 1.5 eV": 0.3}, "shares_at_the_fermi_level_percent": {"Sb 5p": 49, "La 5d": 29, "La 4f": 7, "N 2p": 6, "Sb 5s": 1, "the rest": 8}, "states_at_the_fermi_level_per_eV_per_atom_of_its_element": {"La 5d": 0.068, "La 4f": 0.017, "Sb 5s": 0.007, "Sb 5p": 0.23, "N 2p": 0.028, "S 3p": 0.004}}, "ground_state": {"method": "r²SCAN+rVV10", "program": "our DFT code", "energy_above_hull_meV_per_atom": 26, "magnetic_order": "none"}, "notes_on_the_results": {"notes": ["Within 1.5 eV of the Fermi level the density of states, per eV and atom and averaged over about 0.1 eV, is highest (0.62) at −1.10 eV. It stays above half of that from −1.28 to −0.83 eV. Within 1.5 eV of the Fermi level it is lowest (0.087) at −0.05 eV.", "The remaining notes are on the crystal's structure and ground state.", "The ground state's bands, in r²SCAN+rVV10, touch or overlap only slightly, and that functional can close a real gap."]}, "run_times": {"this_property": ["Our DFT code, r²SCAN+rVV10 single point with density of states (9 atoms, 405 k-points, 2,304-point k-mesh for the density of states): 60 s on 16 vCPUs (AMD EPYC)."]}}